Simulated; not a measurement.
{"formula": "SrMg2MnN4", "space_group": "Pmn2_1", "property": "surface energy and work function", "of": {"face": "(0 1 0)", "termination": "Mg2N2, with N at 0.37 Å beneath it as cut"}, "method": {"name": "r²SCAN on a slab", "program": "dft", "known_error": "In our r²SCAN tests on four faces of Fe and Ni, work functions were 0.25 to 1.0 eV too low, and Fe's mean surface energy matched measurement; other magnets' are untested."}, "notes": ["The slab was started in the crystal's magnetic order, and no other was tried at the face.", "The surface stress is rough: in our test on one face of a metal, it went from 0.8 to 1.9 N/m with the mesh and the thickness.", "The moments are sizes, for each element's outermost atoms, however deep those lie. Each is within a sphere whose radius is about 0.4 of its atom's shortest bond, so a change in that bond at the face changes the value by that alone.", "The cut breaks 10.2 Mg–N (2.07 Å) bonds per nm², besides 5.1 Sr–N (3.30 Å) contacts, for the two new faces together.", "The slab is bare and stoichiometric. A learned potential (PET-OMat) chose its cut and starting positions, from which r²SCAN relaxed it. A reconstruction may have been missed, and no other thickness was tried.", "The remaining notes are on the crystal's structure and ground state.", "r²SCAN can give a metal moments that are too large, or that the real one lacks, and can choose the wrong order."], "caution": "Some of these results are doubtful; see the notes after them.", "structure": {"cell": {"a": 7.287, "b": 5.54, "c": 5.372}, "sites": [["Sr", "2a", 0, 0.1647, 0], ["Mg", "4b", 0.2437, 0.3283, 0.4863], ["Mn", "2a", 0, 0.8014, 0.4755], ["N", "2a", 0, 0.1184, 0.5119], ["N", "2a", 0, 0.7398, 0.1586], ["N", "4b", 0.191, 0.6754, 0.6105]], "relaxed_in": "r²SCAN", "starting_structure": "a calculated one from the Alexandria database", "slab": {"atoms": 64, "thickness_A": 11.1, "surface_cell": {"a": 7.29, "b": 10.74, "gamma": 90.0}}}, "values": {"surface_energy_J_per_m2": 0.95, "work_function_eV": 2.75, "tensile_surface_stress_averaged_over_directions_N_per_m": 1.4, "outer_atoms_move_out_from_slab_middle_A": {"N": {"least": -0.49, "greatest": -0.35}, "Mg": -0.36}, "moment_within_spheres_of_topmost_atoms_μB": {"Mn": 0.62}, "their_moment_within_spheres_in_the_crystal_μB": {"Mn": 0.88}}, "ground_state": {"method": "r²SCAN", "program": "dft", "energy_above_hull_meV_per_atom": 137, "magnetic_order": "ferromagnetic", "kind_of_order_is_decided_in_this_method": false}, "notes_on_the_results": {"notes": ["Relaxing doubles the face's cell.", "It moves N atoms by up to 1.3 Å, so the values are of a face that has rearranged, and may no longer end as it was cut.", "The remaining notes are on the crystal's structure and ground state.", "The magnetic order is undecided, since the lowest states are too close to rank with confidence.", "The gap depends on the order: in r²SCAN and on the same k-points, another state, with opposed spins and no net moment, has a gap of 0.22 eV.", "The ground state's bands, in r²SCAN, touch or overlap only slightly, and that functional can close a real gap."]}, "run_times": {"this_property": ["The learned potential PET-OMat, first guess at the structure, which DFT may not use (16 atoms): 11 s on 4 vCPUs (AMD EPYC).", "The learned potential PET-OMat, screening and relaxations of candidate slabs, 3 runs (at most 96 atoms): from 1.7 min (1 face) to 8.8 min (12 faces) on 16 vCPUs (AMD EPYC), summing to 15 min.", "r²SCAN relaxation in a fixed cell, 4 runs (spin-polarised, cell with vacuum): from 1.8 min (32 atoms, 49 k-points, 6 steps) to 4.6 min (64 atoms, 28 k-points, 7 steps) on 16 vCPUs (AMD EPYC), summing to 12 min.", "r²SCAN single point, 8 runs (spin-polarised): from 35 s (16 atoms, 990 k-points) to 4.2 min (64 atoms, 55 k-points, cell with vacuum) on 16 vCPUs (AMD EPYC), summing to 14 min.", "Together these used 11 vCPU-hours.", "These runs were for 4 cuts of its faces together."]}}